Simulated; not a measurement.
{"material": "VH₂ on 6H-SiC(000-1)", "family": "contacts to silicon carbide", "design": {"semiconductor": "6H-SiC", "face": "(000-1)", "contact": "VH2"}, "name": "VH₂ on 6H-SiC(000-1)", "semiconductor": "6H-SiC", "semiconductor_face": "(000-1)", "contact": "VH2", "contact_structure": "relaxed from COD 1538936", "contact_space_group": "Fm-3m", "spin": "none, so any magnetic order is left out", "terminating_element": null, "segregated_element": null, "method": "Periodic cells of alternating semiconductor and contact, each with two interfaces and its own orientation of the contact, which takes the strain. The learned potential PET-MAD chose each cell's endings and arrangement. Our DFT code then relaxed all but the semiconductor's middle in r²SCAN (PAW, 480 eV). A barrier joins r²SCAN's Fermi level to the bulk's HSE06 band edges through the electrostatic potential in that middle, with spin–orbit coupling in the valence edge. It is the named face's, and the interface energy is the mean of that face's and the opposite one's. The interface energy is against the bulk semiconductor and the strained contact, whose strain energy is the learned potential's, at the chemical potentials given, which are in the middle of any range that is left free, and against the pure element for any added atoms. That with no reservoir has each cell at the potentials that favour it least, of those that the two crystals allow. A relaxation has settled once its forces are under 0.12 eV/Å and the next step promises under 0.03 eV, or once they are under 0.35 eV/Å and two steps have gained under 0.03 eV.", "check_against_measurements": {"summary": "This method failed its comparison with measurements on such contacts. Against 8 published barriers of cleanly laid or reacted contacts on bare 6H-SiC, it was 0.39 eV off (root mean square), and 0.18 eV too high on average. Seven more, on oxygen-covered 3C-SiC, were 0.71 eV too low. Over all 15, the difference between two contacts was 0.51 eV off, which is worse than the 0.41 eV of predicting none, and had the right sign in only 12 of 23 pairs that differ by 0.2 eV or more. Most compounds, and interface energies, are unchecked. The calculated gaps are 0.11 to 0.14 eV under the measured ones in Hara's thesis (Kyoto University). So these values are this method's, and aren't known to be a real contact's.", "properties": {}}, "notes": ["with one cell, the barrier is that of the arrangement found, and another search could give a different one", "on this polar face the barrier is rough, as the potential's slope in the semiconductor's middle is followed in a straight line to the face", "every interface is clean and at 0 K; the search lets the outer 3 to 4 Å of each crystal mix, which for a reactive metal can take up most or all of the contact, as that may be only 11 Å thick", "the search is short and can miss the lowest arrangement, and the barriers have no image lowering or band bending", "the k-mesh is shifted to leave out the zone's centre, so states at a band's very edge aren't sampled; a negative barrier means that the Fermi level lies in the band, and its size is rough", "VASP supplied the band edges' small steps from the k-mesh to the true extrema, and the spin–orbit shift", "the search could add or remove outer atoms, so the element that meets the contact needn't be the one that usually ends this face"], "electron_barrier_eV": 0.93, "hole_barrier_eV": 1.98, "hse06_band_gap_eV": 2.91, "interface_energy_J_per_m2": 1.14, "interface_energy_with_no_reservoir_J_per_m2": 1.48, "values_are": "means over the cells", "cells_without_a_result": 0, "barrier_standard_error_eV": 0.27, "barrier_standard_error_is": "from the 0.27 eV by which such a contact's cells usually scatter", "chemical_potentials_against_the_elements_eV": {"Si": -0.36, "C": -0.36, "V": -0.35, "H": -0.18}, "cells": [{"contact_face": "(111)", "contact_strains_percent": [3.9, 3.9], "area_angstrom2": 24.6, "formula": "C24H30Si27V15", "electron_barrier_eV": 0.93, "hole_barrier_eV": 1.98, "interface_energy_J_per_m2": 1.14, "rough_electron_barrier_at_the_opposite_face_eV": -0.53, "k_mesh": [6, 6, 1], "largest_force_eV_per_angstrom": 0.037, "relaxation_settled": true, "thickest_mixed_layer_angstrom": 0.0, "contact_atoms": 45, "contact_atoms_over_3.6_angstrom_from_the_semiconductors": 30, "structure_from_the_learned_potential": {"lattice_angstrom": [[4.615, 2.664, 0.0], [-4.615, 2.664, 0.0], [-1.549, -0.915, 34.534]], "species": ["H", "H", "H", "V", "V", "V", "H", "H", "H", "H", "H", "H", "Si", "Si", "Si", "C", "C", "C", "Si", "Si", "Si", "C", "C", "C", "Si", "Si", "Si", "C", "C", "C", "Si", "Si", "Si", "C", "C", "C", "Si", "Si", "Si", "C", "C", "C", "Si", "Si", "Si", "C", "C", "C", "Si", "Si", "Si", "C", "C", "C", "Si", "Si", "Si", "C", "C", "C", "Si", "Si", "Si", "V", "V", "V", "H", "H", "H", "H", "H", "H", "V", "V", "V", "H", "H", "H", "H", "H", "H", "V", "V", "V", "H", "H", "H", "H", "H", "H", "V", "V", "V", "H", "H", "H"], "cartesian_positions_angstrom": [[0.013, 0.016, -14.25], [-1.526, 2.68, -14.25], [1.551, 2.68, -14.25], [3.087, 1.792, -13.754], [0.011, 1.792, -13.754], [-3.066, 1.792, -13.754], [1.551, 0.9, -13.206], [-1.526, 0.9, -13.206], [0.012, 3.564, -13.206], [-1.535, 4.445, -11.857], [0.004, 1.78, -11.857], [1.542, 4.445, -11.857], [3.076, 1.778, -10.34], [-3.077, 1.778, -10.341], [-0.0, 1.778, -10.34], [1.539, 0.89, -9.781], [0.0, 3.555, -9.781], [-1.538, 0.89, -9.781], [-3.076, 3.554, -7.857], [0.0, 3.554, -7.857], [-1.538, 0.889, -7.857], [-1.538, 2.665, -7.259], [-4.614, 2.666, -7.259], [1.539, 2.665, -7.259], [-1.537, 2.665, -5.344], [0.001, 0.001, -5.344], [1.539, 2.665, -5.344], [1.539, 0.889, -4.729], [-1.538, 0.888, -4.729], [0.001, 3.553, -4.729], [1.538, 0.888, -2.831], [-1.538, 0.888, -2.831], [0.0, 3.553, -2.831], [0.0, 1.776, -2.204], [1.538, 4.441, -2.204], [-1.538, 4.441, -2.204], [0.0, 1.776, -0.317], [1.538, 4.441, -0.317], [-1.538, 4.441, -0.317], [-1.538, 2.664, 0.307], [0.0, 0.0, 0.307], [1.538, 2.664, 0.307], [-1.538, 2.664, 2.2], [0.0, 0.0, 2.2], [1.538, 2.664, 2.2], [0.0, 1.776, 2.831], [1.538, 4.441, 2.831], [-1.538, 4.441, 2.831], [0.0, 1.774, 4.712], [1.538, 4.439, 4.712], [-1.538, 4.439, 4.712], [1.539, 0.886, 5.351], [-1.538, 0.887, 5.351], [-0.0, 3.551, 5.351], [-3.077, 3.549, 7.227], [-1.539, 0.885, 7.227], [-0.0, 3.549, 7.227], [-1.538, 2.661, 7.856], [1.538, 2.661, 7.856], [-0.0, -0.004, 7.856], [-1.538, 2.664, 9.72], [0.0, -0.001, 9.72], [1.539, 2.664, 9.72], [-3.076, 1.777, 11.413], [0.001, 1.777, 11.413], [3.078, 1.777, 11.413], [0.001, 3.552, 11.957], [-1.538, 0.887, 11.957], [1.539, 0.887, 11.957], [-3.075, 1.775, 13.238], [0.002, 1.775, 13.238], [3.079, 1.775, 13.238], [1.54, 0.887, 13.772], [-1.536, 0.887, 13.772], [0.002, 3.552, 13.772], [-1.536, 2.662, 14.301], [1.541, 2.662, 14.301], [0.002, -0.002, 14.301], [0.003, 3.549, 15.575], [-3.074, 3.549, 15.575], [-1.536, 0.885, 15.575], [0.002, -0.003, 16.111], [1.54, 2.662, 16.111], [-1.537, 2.662, 16.111], [0.002, 1.772, 16.662], [-3.074, 1.772, 16.662], [-1.536, 4.436, 16.662], [-4.611, 2.66, 17.927], [1.542, 2.66, 17.927], [-1.535, 2.66, 17.927], [0.002, 1.773, 18.479], [-3.074, 1.773, 18.479], [3.079, 1.773, 18.479], [0.003, 3.548, 18.993], [-3.074, 3.548, 18.993], [-1.536, 0.883, 18.993]]}, "structure_relaxed_in_r2scan": {"lattice_angstrom": [[4.615, 2.664, 0.0], [-4.615, 2.664, 0.0], [-1.541, -0.901, 34.45]], "species": ["H", "H", "H", "V", "V", "V", "H", "H", "H", "H", "H", "H", "Si", "Si", "Si", "C", "C", "C", "Si", "Si", "Si", "C", "C", "C", "Si", "Si", "Si", "C", "C", "C", "Si", "Si", "Si", "C", "C", "C", "Si", "Si", "Si", "C", "C", "C", "Si", "Si", "Si", "C", "C", "C", "Si", "Si", "Si", "C", "C", "C", "Si", "Si", "Si", "C", "C", "C", "Si", "Si", "Si", "V", "V", "V", "H", "H", "H", "H", "H", "H", "V", "V", "V", "H", "H", "H", "H", "H", "H", "V", "V", "V", "H", "H", "H", "H", "H", "H", "V", "V", "V", "H", "H", "H"], "cartesian_positions_angstrom": [[0.002, 0.001, -14.205], [-1.536, 2.666, -14.205], [1.54, 2.666, -14.205], [3.078, 1.777, -13.761], [0.001, 1.777, -13.761], [-3.075, 1.777, -13.761], [1.54, 0.888, -13.179], [-1.537, 0.888, -13.179], [0.002, 3.553, -13.179], [-1.539, 4.438, -11.849], [-0.002, 1.774, -11.849], [1.538, 4.439, -11.849], [3.076, 1.774, -10.361], [-3.077, 1.775, -10.361], [-0.002, 1.775, -10.362], [1.536, 0.887, -9.77], [-0.0, 3.551, -9.77], [-1.54, 0.885, -9.77], [-3.076, 3.552, -7.867], [-0.0, 3.552, -7.867], [-1.539, 0.887, -7.867], [-1.538, 2.663, -7.253], [-4.615, 2.664, -7.254], [1.538, 2.663, -7.254], [-1.538, 2.664, -5.349], [-0.0, 0.0, -5.35], [1.538, 2.664, -5.35], [1.538, 0.888, -4.729], [-1.539, 0.888, -4.729], [0.0, 3.553, -4.729], [1.538, 0.888, -2.831], [-1.538, 0.888, -2.831], [0.0, 3.553, -2.831], [0.0, 1.776, -2.204], [1.538, 4.441, -2.204], [-1.538, 4.441, -2.204], [0.0, 1.776, -0.317], [1.538, 4.441, -0.317], [-1.538, 4.441, -0.317], [-1.538, 2.664, 0.307], [0.0, 0.0, 0.307], [1.538, 2.664, 0.307], [-1.538, 2.664, 2.2], [0.0, 0.0, 2.2], [1.538, 2.664, 2.2], [0.0, 1.776, 2.831], [1.538, 4.441, 2.831], [-1.538, 4.441, 2.831], [0.0, 1.776, 4.725], [1.538, 4.441, 4.725], [-1.538, 4.442, 4.725], [1.539, 0.889, 5.343], [-1.539, 0.889, 5.343], [-0.0, 3.552, 5.343], [-3.078, 3.552, 7.24], [-1.539, 0.889, 7.24], [0.0, 3.552, 7.24], [-1.539, 2.665, 7.85], [1.538, 2.664, 7.85], [-0.001, -0.0, 7.85], [-1.538, 2.665, 9.737], [0.0, 0.0, 9.737], [1.539, 2.665, 9.737], [-3.076, 1.777, 11.431], [0.0, 1.777, 11.431], [3.077, 1.777, 11.431], [0.0, 3.552, 11.923], [-1.538, 0.888, 11.923], [1.539, 0.888, 11.923], [-3.076, 1.775, 13.224], [0.001, 1.775, 13.224], [3.077, 1.775, 13.224], [1.539, 0.887, 13.72], [-1.538, 0.887, 13.719], [0.001, 3.551, 13.719], [-1.538, 2.663, 14.275], [1.539, 2.663, 14.275], [0.001, -0.001, 14.275], [0.001, 3.549, 15.529], [-3.075, 3.549, 15.529], [-1.537, 0.885, 15.529], [0.001, -0.004, 16.08], [1.54, 2.66, 16.08], [-1.537, 2.66, 16.08], [0.001, 1.77, 16.634], [-3.075, 1.77, 16.634], [-1.537, 4.434, 16.634], [-4.614, 2.655, 17.894], [1.54, 2.655, 17.894], [-1.537, 2.655, 17.894], [0.002, 1.767, 18.461], [-3.075, 1.767, 18.461], [3.078, 1.767, 18.461], [0.001, 3.544, 18.932], [-3.076, 3.544, 18.932], [-1.537, 0.879, 18.932]]}}], "notes_on_the_results": {"notes": ["the search could add or remove atoms at the chemical potentials given, as if from a reservoir, and the interface energy includes what that gained; had the two crystals been their only source, with pure elements left over, the same cells would give 1.48 J/m², or less if those elements reacted in turn"]}, "run_times": ["structure search with the learned potential PET-MAD, 2 runs (96 to 245 atoms): 702 to 1,593 s each on 16 vCPUs (AMD EPYC).", "r²SCAN relaxation in our DFT code (96 atoms): 213 s on 16 vCPUs (Intel Xeon).", "r²SCAN single point in our DFT code (96 atoms): 304 s on 16 vCPUs (Intel Xeon)."]}